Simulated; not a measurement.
{"formula": "Rh", "space_group": "Fm-3m", "property": "the bulk modulus, at the volume where the RPA's energy is least", "method": {"name": "the RPA on the bulk modulus, starting from the crystal as relaxed in r²SCAN", "program": "VASP 6.6.1; our DFT code", "by_quantity": ["bulk modulus: RPA"], "in_general": "Exact exchange plus correlation in the random-phase approximation (RPA), on r²SCAN's orbitals, at five volumes, without vibrations. The ground state's own method gives the curve's shape. Against measurements listed by Goldzak et al. (2022) and Levämäki et al. (2014), it missed on average by 2% for seven simple insulators, 4% for ten nonmagnetic transition metals and 7% for five soft metals. r²SCAN missed by 3, 8 and 6%. VASP gives the exchange and correlation energies, or our DFT code for a soft metal, and in a check the other repeats them. Our own scripts choose the cells, combine and extrapolate the runs, and fit the curve.", "caveats": ["The error is judged from the energies' scatter and their changes with the settings, and from the error of the volume, on which a modulus depends steeply. It leaves out the RPA's own error."]}, "notes": ["VASP calculated the energy by the RPA, with exact exchange, on r²SCAN's orbitals, at 11.23, 12.41, 13.72, 15.16 and 16.75 Å³ per atom.", "The error is judged from the energies' scatter and their changes with the settings, and from the error of the volume, on which a modulus depends steeply. It leaves out the RPA's own error. The calculations went as far as 512 k-points."], "values": {"bulk_modulus_by_the_RPA_in_GPa": 270}, "structure": {"cell": {"a": 3.8}, "sites": [["Rh", "4a", 0, 0, 0]], "relaxed_in": "r²SCAN", "starting_structure": "a measured one from the Crystallography Open Database"}, "notes_on_the_results": {"notes": ["Bulk modulus by the RPA: 270 ± 18 GPa, at zero pressure and without vibrations. That is at 13.81 Å³ per atom, where its energy is least.", "From the same cells r²SCAN gives 282 GPa, at its own 13.72 Å³ per atom. The two methods' own moduli differ by no more than the error, so this doesn't settle which is the larger.", "At those volumes the RPA's energy lies 609, 130, 0, 73 and 344 meV per atom above the lowest of them, and r²SCAN's figures are 594, 134, 0, 109 and 391.", "r²SCAN's curve is scaled and tilted to fit the RPA's energies, which scatter about it by 10.6 meV per atom. The symmetry is kept, so nothing here tests whether the crystal is stable."], "on_the_method": {"uncertainty_of_the_calculation": {"bulk modulus": "17 GPa"}}}, "run_times": {"this_calculation": ["Our DFT code, r²SCAN relaxation in a fixed cell, 5 runs (1 atom, 25×25×25 k-mesh, 1 step): 4 to 10 s each on 4 vCPUs, summing to 35 s."]}}